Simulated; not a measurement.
{"formula": "NpNF", "space_group": "Pmmn", "property": "band gap", "method": {"name": "HSE06, without phonons or spin–orbit coupling", "program": "dft", "known_error": "We have no test on such magnets, and in our tests on four magnetic dioxides of actinides HSE06 missed the measured gap by 0.3 eV on average."}, "notes": ["Spin–orbit coupling, which is left out, splits a partly filled f shell, and may change this gap markedly.", "The remaining notes are on the crystal's structure and ground state.", "A partly filled 5f shell has several states in r²SCAN, and a calculation can end in one that is up to 0.1 eV per atom above the lowest, with another gap and another ranking of the magnetic orders. An order of the 5f electrons can distort a crystal far more here than it really does: in our tests it strained a cubic one by 3.5%.", "The ground state's moments on neptunium are the spins alone, without the orbital moments that spin–orbit coupling brings. The real moments on neptunium, and their order, may be quite different, or they may vanish.", "r²SCAN puts the filled 5f levels of neptunium too high and the empty ones too low, so the real gap may be much wider than r²SCAN's, as it was by 1.5 to 2 eV in our tests of three dioxides.", "r²SCAN can choose the wrong magnetic order, or give one to a crystal that really has none."], "structure": {"origin_choice": 2, "cell": {"a": 3.833, "b": 3.946, "c": 5.738}, "sites": [["Np", "2a", 0.25, 0.25, 0.2016], ["N", "2b", 0.25, 0.75, 0.0163], ["F", "2b", 0.25, 0.75, 0.5206]], "relaxed_in": "r²SCAN", "starting_structure": "a guess, made by putting other elements into another crystal's structure, and relaxing or resizing it with learned potentials"}, "values": {"band_gap_eV": 1.79, "gap_type": null, "least_direct_gap_eV": null, "band_gap_with_spin_orbit_eV": null}, "ground_state": {"method": "r²SCAN", "program": "dft", "energy_above_hull_meV_per_atom": 0, "band_gap_eV": 0.31, "band_gap_with_spin_orbit_eV": 0.22, "magnetic_order": "ferromagnetic", "kind_of_order_is_decided_in_this_method": false}, "notes_on_the_results": {"notes": ["Whether the gap is direct is left open, since the calculated cell, of 24 atoms, is nearly 4 copies of a smaller one, whose bands it folds together.", "HSE06 with spin–orbit coupling isn't set up here for magnets. The change that the coupling makes in r²SCAN would leave a gap of 1.70 eV, but what it does to this partly filled shell there needn't hold in HSE06.", "The remaining notes are on the crystal's structure and ground state.", "The crystal's relaxation began in space group P4/nmm with 6 atoms in the primitive cell, and didn't keep that symmetry."]}, "run_times": {"this_property": ["HSE06 single point with band energies, 2 runs (24 atoms, 30 k-points, bands at 8 k-points, spin-polarised): 15 min each on 16 vCPUs (Intel Xeon).", "PBEsol+U single point, 2 runs (24 atoms, 8 k-points, spin-polarised): 17 s to 2.8 min each on 4 vCPUs (AMD EPYC).", "PBEsol+U search for the lowest filling of the orbitals (24 atoms, 8 k-points, spin-polarised, light settings): 5.3 min on 4 vCPUs (AMD EPYC).", "Together these used 8.4 vCPU-hours."]}}